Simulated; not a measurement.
{"formula": "Bi2FePdO6", "space_group": "P2_1/c", "property": "relaxed structure and formation energy", "method": {"name": "r²SCAN+U (U = 2.5 eV on Fe)", "program": "dft", "known_error": "On oxides and halides with a U in our tests, it missed measured formation enthalpies by 0.03 eV per atom and volumes by 1% on average. Its competing phases and elements may have used any of our builds. Put on one zero, their energies agreed within 0.13 meV per atom in nine of ten, but about one magnetic run in fifty ended in another state."}, "notes": ["The values with spin–orbit coupling rest on a further run, with no atom moved and the spins started along c. All the others leave it out. In our tests on four compounds of Pb, formation energies lay 0.12 eV per atom below measured enthalpies on average without the coupling, and 0.03 below with it.", "The hull is built from a list of measured and predicted phases of these elements, in the same method. Most of those were relaxed by a learned potential and then loosely by DFT, which in a few left the potential's cell as it was.", "The energies of the metals with a U, and of O₂, F₂ and Cl₂, each have a shift that is fitted to measured formation enthalpies.", "A label such as O1 counts that element's sites, in the structure's order.", "Our list of phases has no other structure of this formula, so none was compared.", "r²SCAN+U can choose the wrong magnetic order, or give one to a crystal that really has none."], "caution": "Some of these results are doubtful; see the notes after them.", "values": {"formation_energy_eV_per_atom": -1.201, "energy_above_hull_meV_per_atom": 84, "band_gap_eV": 0.45, "gap_is_direct": false, "least_direct_gap_eV": 0.73, "density_g_per_cm3": 9.01, "volume_Å3_per_atom": 12.46, "magnetic_order": "antiferromagnetic", "kind_of_order_is_decided_in_this_method": true, "net_moment_μB_per_formula_unit": 0.0, "formation_energy_with_spin_orbit_eV_per_atom": -1.104, "band_gap_with_spin_orbit_eV": 0.45, "dimensions_of_bonding": 3, "is_polar": false, "nearest_neighbours_Å": {"Fe–O": 1.99, "Pd–O": 2.02, "Bi–O": 2.3}, "neighbours": {"Bi": "8 O (6 at 2.30 to 2.51 and 2 at 2.85 to 2.87 Å) [1 more O at 3.29 Å]", "Fe": "6 O (2 at 1.99, 2 at 2.02 and 2 at 2.07 Å) [FeO₆ octahedron]", "Pd": "6 O (2 at 2.02, 2 at 2.14 and 2 at 2.25 Å) [PdO₆ octahedron, uneven bonds, angles 82 to 98°]", "O1": "1 Pd at 2.02 Å, 1 Fe at 2.02 Å (Pd–O–Fe 144°) and 2 Bi at 2.30 and 2.46 Å", "O2": "1 Fe at 2.07 Å, 1 Pd at 2.14 Å (Fe–O–Pd 148°) and 3 Bi (1 at 2.46, 1 at 2.51 and 1 at 2.85 Å)", "O3": "1 Fe at 1.99 Å, 1 Pd at 2.25 Å and 3 Bi (1 at 2.30, 1 at 2.44 and 1 at 2.87 Å)"}, "shortest_distances_of_other_pairs_Å": {"Bi–Pd": 3.19, "Bi–Fe": 3.25, "Bi–Bi": 3.74, "Fe–Pd": 3.84}, "lowest_mixture_of_other_formulas": [{"formula": "Bi2O3", "space_group": "P2_1/c", "share_of_atoms": 0.341, "formation_energy_eV_per_atom": -1.373, "structure_is_from": "the Materials Project"}, {"formula": "BiPd2O4", "space_group": "P-1", "share_of_atoms": 0.255, "formation_energy_eV_per_atom": -0.946, "structure_is_from": "the Materials Project"}, {"formula": "Fe2O3", "space_group": "R-3c", "share_of_atoms": 0.25, "formation_energy_eV_per_atom": -1.703, "structure_is_from": "the Materials Project"}, {"formula": "Bi3Pd3O11", "space_group": "Pn-3", "share_of_atoms": 0.154, "formation_energy_eV_per_atom": -0.98, "structure_is_by_analogy": true}], "energy_above_that_mixture_meV_per_atom": 84}, "structure": {"cell": {"a": 5.44, "b": 5.966, "c": 9.378, "beta": 125.02}, "sites": [["Bi", "4e", 0.2743, 0.0626, 0.7617], ["Fe", "2a", 0, 0, 0], ["Pd", "2d", 0.5, 0, 0.5], ["O", "4e", 0.1447, 0.0401, 0.2508], ["O", "4e", 0.2517, 0.7115, 0.0582], ["O", "4e", 0.3458, 0.1677, 0.0342]], "relaxed_in": "r²SCAN+U (U = 2.5 eV on Fe)", "before_relaxation": {"source": "a calculated one from the Alexandria database", "space_group": "P2_1/c", "cell": {"a": 5.489, "b": 6.016, "c": 9.452, "beta": 124.71}, "sites": [["Bi", "4e", 0.2742, 0.0661, 0.7605], ["Fe", "2a", 0, 0, 0], ["Pd", "2d", 0.5, 0, 0.5], ["O", "4e", 0.1404, 0.0415, 0.2494], ["O", "4e", 0.2508, 0.7061, 0.0588], ["O", "4e", 0.3462, 0.1677, 0.0366]]}}, "notes_on_the_results": {"notes": ["DFT reaches this structure both by itself and after a learned potential has taken the relaxation's first steps. No distortion of lower symmetry was looked for, except any that an order of spins or orbitals brings, so the crystal may be unstable against one.", "Through its 8 O, Bi shares faces with 1 Fe and 1 Pd, edges with 4 Bi, 2 Fe and 2 Pd, and corners with 6 Bi, 1 Fe and 1 Pd. Through its 6 O, Fe shares faces with 2 Bi, edges with 4 Bi, and corners with 2 Bi and 6 Pd. Through its 6 O, Pd shares faces with 2 Bi, edges with 4 Bi, and corners with 2 Bi and 6 Fe.", "The formation energy is relative to rhombohedral Bi, Fe's fitted energy, fcc Pd (ferromagnetic in r²SCAN, unlike the real metal; the moments lower that metal by about 10 meV per Pd atom) and O₂'s fitted energy.", "Occupations of the d shells' natural orbitals, out of 1 for each spin, with U = 2.5 eV on Fe: Fe, majority 1.00 × 3, 0.98, 0.97 and minority 0.29, 0.25, 0.12, 0.11, 0.09.", "The band gap is indirect, from the zone-boundary point k = (0.5, 0, −0.5) to the zone-boundary point k = (0.5, 0.5, 0). The least direct gap lies at a point near k = (0.34, 0.36, −0.78). Here k is in the reciprocal axes of the conventional cell.", "Spin–orbit coupling changes the gap by at most a third, and on average narrows the direct gaps by under a third of the least one, so the bands are taken not to be inverted by it.", "The crystal has moments on Pd, which has no U, and in our tests on such compounds the gap in r²SCAN+U was typically a third of HSE06's."]}, "run_times": {"relaxation_and_ground_state": ["The learned potential PET-OMat, first guess at the structure, which DFT may not use (20 atoms): 9 s on 4 vCPUs (AMD EPYC).", "r²SCAN+U single point, 6 runs (20 atoms): from 18 s (72 k-points, light settings) to 1.9 min (36 k-points, spin-polarised) on 4 vCPUs (Intel Xeon), summing to 4.4 min.", "r²SCAN+U single point, 26 runs (spin-polarised): from 10 s (20 atoms, 72 k-points, light settings) to 46 s (40 atoms, 36 k-points, light settings) on 16 vCPUs (Intel Xeon), summing to 9.8 min.", "r²SCAN+U search for the lowest filling of the orbitals, 2 runs (20 atoms, 12 k-points, spin-polarised, light settings): 41 to 81 s each on 4 vCPUs (Intel Xeon).", "r²SCAN+U relaxation, 3 runs (20 atoms, spin-polarised): from 31 s (60 k-points, 7 steps) to 77 s (72 k-points, 10 steps) on 16 vCPUs (Intel Xeon), summing to 2.5 min.", "r²SCAN+U single point with band energies, 5 runs (20 atoms, spin-polarised): from 19 s (54 k-points, bands at 17 k-points) to 50 s (160 k-points, bands at 260 k-points) on 16 vCPUs (Intel Xeon), summing to 3.0 min.", "r²SCAN+U+SOC single point with band energies, 2 runs (20 atoms, 54 k-points): 39 s (with a search for the band edges over many further k-points) and 58 s (bands at 17 k-points) on 16 vCPUs (Intel Xeon).", "Together these used 4.9 vCPU-hours."]}}